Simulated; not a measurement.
{"step": "Rh(CH2CHCHCH2)(Cp)* → Rh(CH2CHCCH2)(Cp)* + H*", "covered_by": "CO*, 13 in the cell, or 7.3 a nm²", "abbreviations": {"Cp": "cyclopentadienyl, C5H5"}, "face": "Rh(211)", "about": "Part of a network of reactions for the thermal atomic layer deposition of Rh on itself. The slab was cut from the crystal at rev-vdW-DF2's lattice (a = 3.811 Å), and is 8.4 Å thick, with its lowest 50% of atoms held. It has (111) terraces three atoms wide, between (100) steps. In rev-vdW-DF2's tests of this slab with Cl, CO and an adatom, a finer k-mesh than the energies' moved an energy of adsorption by up to 0.02 eV (1.3%), a wider cell (where the site was the same) by 0.006 eV (0.4%), and more held layers by 0.03 eV (1.7%), where the percentages are of those energies' mean size. The clean slab has no moment in rev-vdW-DF2, but r²SCAN+rVV10 has a magnetic state that is 2 meV an atom lower, which isn't used.", "method": "Plane-wave PAW DFT in our DFT code. rev-vdW-DF2 made the structures and vibrations, from starts that learned potentials proposed, and r²SCAN+rVV10, optB88-vdW and RPBE are single points on those structures. optB88-vdW is close kin to rev-vdW-DF2, so their agreement shows little. RPBE has no dispersion, so it binds large fragments too weakly, to the slab and to each other. A star marks what is adsorbed. Energies are electronic, with no zero-point energy unless they say so. PET-MAD ran with D3 dispersion. The slab is Rh120, with its lowest 60 atoms held, in a cell of 1.78 nm² by 27.5 Å, with a dipole correction. Its k-mesh is 2×2 shifted for structures and 2×2 shifted for energies, which are extrapolated from a Gaussian smearing of 0.2 eV. Each energy had a search for lower electronic states. rev-vdW-DF2's also tested for a magnet, and the other methods have spin only where it found one. In a bond or a structure the slab's atoms are marked (s) and the layer's (l), and z is from the slab's highest atom under the layer alone. Atoms count as bonded within 1.22 times the sum of their covalent radii plus 0.1 Å, and hollows of different stacking aren't told apart. Wavenumbers are with the slab held still, so by the reduced mass the stretch of a bond to one of its atoms is too low, by up to about half where that atom is much the lighter. The layer is held still too, so the stretch of a heavy atom's bond to one of its light atoms can be several times too low. The layer's copies are spectators, and whatever the equation names is added to them. Every structure has that same count, which stay whole on the slab but are arranged anew, and its energy is taken against the layer alone, as its own search arranged it, which needn't be the lowest way. What is added can squeeze the spectators into the rest of a small cell, which can cost more than on a wide face at this coverage. Only a metal atom that is added, bare or in a complex, may bond to spectators, and not if one of its ligands is their like. Any other bond to one counts as another species, and so as another step. Whether such a layer would form, or last at a process's temperature, isn't tested here. Each reactant and product is at its lowest found, in a cell of its own with the whole layer. But Rh(CH2CHCHCH2)(Cp)* was sought by landing the free molecule, so a lower form may lie behind a barrier. A path may pass through such a form, and the values still count from the given one.", "the_layer_alone_in_rev-vdW-DF2": {"copies_by_their_bonds": {"C to 2 Rh": 9, "C to 3 Rh": 4}}, "search": "The learned potential PET-MAD began 18 scans and 40 guesses with the bonds half made, tried tops in 64 further arrangements of the spectators, and refined the lowest. DFT tried 3 of its lowest paths, and a lower one may exist. Moves between sites, of the spectators too, are taken to be faster than the step.", "known_errors": ["Against 15 barriers of small molecules on Ru, Rh, Ir and NiAl, derived from measurements (three are those of functionals that match molecular beams, one of them RPBE), the mean absolute error was 0.41 eV (46% of the mean size) in rev-vdW-DF2, 0.50 (55%) in r²SCAN+rVV10, 0.35 (39%) in optB88-vdW and 0.16 (18%) in RPBE. On average rev-vdW-DF2 put the 7 from the gas 0.56 eV (77%) too low, the 5 splittings on the surface 0.29 eV (31%) too low and the 3 recombinations 0.28 eV (22%) too high. In rev-vdW-DF2, 29 differences between them of over 0.2 eV (0.87 on average) were 58% off, and 86% had the right sign. So rev-vdW-DF2 missed our pass mark (0.2 eV and 25%, with differences under 50% off and 85% right in sign). RPBE met it. Trends between faces are barely tested. No measured case had a halogen, a precursor or a large ligand, or was on Mo or a silicide.", "In all 26 whole reactions that were checked against tabulated enthalpies (of metal halides, carbonyls and RuO₄), all four methods put the way from the gaseous precursor to the film too far uphill, by a mean 1.6 to 1.9 eV a molecule (47% to 57% of the mean size). Their spread doesn't show this error, and how it's shared among the steps is unknown.", "That check is of clean faces. Among spectators only two values were checked, water's binding among O on Ru and CO's barrier to burning among O on Rh (with 0.44 of a layer, against the measured 0.5), and the mean absolute error was 0.18 eV (20% of the mean size) in rev-vdW-DF2, 0.33 (37%) in r²SCAN+rVV10, 0.18 (21%) in optB88-vdW and 0.27 (30%) in RPBE. These are too few for a pass.", "A lower arrangement may exist. A fragment that is no step's reactant has seldom had such a start.", "Of 161 random states and tops on covered faces, a search twice as long from another seed found one lower by over 0.1 eV for 29 (18%), by 1.12 eV at most, and only a higher one for 25. It found one for 1 of the 2 that had none.", "In 14 random cases with no spin in the narrower cells, VASP's r²SCAN+rVV10 gave the saddles' heights over their two ends within 0.008 eV of this program's on average (1.0% of their mean size), and 0.04 eV at worst."], "outcome": "The top is a saddle that was converged on DFT's forces, with a negative curvature along its mode. DFT relaxations from its two sides gave the structures before and after it. Those could stop at 0.05 eV/Å, so either may be a shelf and no true minimum.", "top_above_the_reactants_eV": {"covered": {"rev-vdW-DF2": 0.82, "r²SCAN+rVV10": 0.86, "optB88-vdW": 0.91, "RPBE": 0.75, "range": "0.16 eV, 19% of their mean size (0.09 eV without RPBE)"}, "clean": {"r²SCAN+rVV10": 1.0, "optB88-vdW": 1.13, "RPBE": 1.17}}, "top_above_the_free_molecule_eV": {"covered": {"rev-vdW-DF2": -2.29, "r²SCAN+rVV10": -2.76, "optB88-vdW": -2.28, "RPBE": 0.77, "range": "3.53 eV, 174% of their mean size (0.48 eV without RPBE)", "signs": "differ, but only by RPBE's"}, "clean": {"r²SCAN+rVV10": -3.38, "optB88-vdW": -2.66, "RPBE": -0.08}}, "rise_of_the_top_from_the_clean_face_eV": {"r²SCAN+rVV10": 0.61, "optB88-vdW": 0.38, "RPBE": 0.86, "signs": "agree"}, "entrance": "PET-MAD pressed the molecule through the layer onto the slab and lifted it off in several ways, and DFT relaxed only the highest point of the lowest one or two, with the height of its centre held and springs that keep its bonds from stretching far, which can raise it. A point whose layer then moved by over 0.8 Å is passed over, so the easiest way in may be lower. It lay 4.6 Å from the slab, and at -0.72 eV against the free molecule in rev-vdW-DF2. So no clear barrier over the gas was seen, but the potential may hide one further in. The layer moved by up to 0.5 Å in that relaxation, so a point further in may lie higher.", "rates": {"about": "By transition-state theory, at kT/h over the highest in free energy of the top and the two sides, with no tunnelling, diffusion or count of equivalent paths. Where two fragments meet, a constant is per site, and is to be multiplied by both coverages. The adsorbate's atoms vibrate harmonically on a rigid slab, with imaginary modes and those under 50 cm⁻¹ raised to that, which understates the entropy of what is loosely bound. They leave out the layer's own vibrations and the entropy of its arrangements. The products apart have no energy here, so no rise to them is counted.", "°C": [200, 300, 400], "forward": {"rev-vdW-DF2_zero_point_change_to_the_top_eV": -0.16, "rev-vdW-DF2_prefactor_over_the_top_at_300_°C_per_s": "4.2e+12", "log10_rate_constant_per_s": {"rev-vdW-DF2": [5.6, 6.8, 7.8], "r²SCAN+rVV10": [5.1, 6.5, 7.5], "optB88-vdW": [4.6, 6.1, 7.1], "RPBE": [6.3, 7.4, 8.3], "range": [1.7, 1.3, 1.2], "range_without_RPBE": [1.0, 0.7, 0.7]}}, "from_the_gas": {"about": "Of an ideal gas that is trapped at every collision, and then either leaves or takes this step, on 15 sites a nm². It assumes a free way to where the path begins, which may be a ready hole in the layer, so the real chance may be orders of magnitude lower.", "collisions_per_site_and_s_at_10_Pa": [5400.0, 4900.0, 4500.0], "log10_chance_per_collision_if_the_way_in_is_free": {"rev-vdW-DF2": [0.0, 0.0, 0.0], "r²SCAN+rVV10": [0.0, 0.0, 0.0], "optB88-vdW": [0.0, 0.0, 0.0], "RPBE": [-12.6, -11.2, -10.2], "range": [12.6, 11.2, 10.2], "range_without_RPBE": [0.0, 0.0, 0.0]}}}, "in_rev-vdW-DF2": {"apart": {"Rh(CH2CHCHCH2)(Cp)*": "Rh to 3 Rh; C to 1 Rh (×3)"}, "along_the_path": {"before": {"eV_against_the_top_on_the_structures_mesh": -0.83, "parting_C7–H8_Å": 1.1, "bonded": "Rh to 3 Rh; C to 1 Rh (×4)"}, "top": {"eV_against_the_top_on_the_structures_mesh": 0.0, "parting_C7–H8_Å": 1.47, "bonded": "Rh to 3 Rh; C to 1 Rh (×3); H to 1 Rh"}, "after": {"eV_against_the_top_on_the_structures_mesh": -0.5, "parting_C7–H8_Å": 2.33, "bonded": "Rh to 3 Rh; C to 1 Rh (×3); H to 2 Rh"}}, "at_the_top": {"bonds_to_the_slab_Å": {"Rh1–Rh(s)": [2.6, 2.77, 2.96], "C2–Rh(s)": [2.16], "C5–Rh(s)": [2.21], "C7–Rh(s)": [2.02], "H8–Rh(s)": [1.72]}, "own_bonds_Å": {"C2–C5": 1.41, "Rh1–C7": 2.29, "C5–C7": 1.48, "Rh1–C9": 2.18, "C7–C9": 1.41, "Rh1–C12": 2.22, "Rh1–C14": 2.24, "C12–C14": 1.44, "Rh1–C16": 2.24, "C14–C16": 1.43, "Rh1–C18": 2.2, "C16–C18": 1.43, "Rh1–C20": 2.2, "C12–C20": 1.42, "C18–C20": 1.44}, "bader_charge_e": 0.61, "bader_charges_e": {"Rh1": 0.39, "C2": -0.09, "C5": -0.07, "C7": -0.2, "C9": -0.08, "C12": -0.06, "C14": -0.09, "C16": -0.06, "C18": -0.07, "C20": -0.06}, "work_function_eV": {"the_layer_alone": 6.81, "with_it": 5.68}, "wavenumbers_cm-1": "886i 48 66 78 105 115 117 134 172 213 272 311 334 340 348 395 416 522 540 547 551 709 726 775 796 805 812 831 839 850 881 910 922 933 938 990 996 1014 1045 1049 1073 1104 1194 1248 1284 1330 1339 1369 1399 1406 1432 1448 1524 3003 3022 3025 3097 3117 3134 3137 3152 3163 3172", "to_the_nearest_spectators_Å": ["H10–O(l) 2.10", "H17–O(l) 2.13", "H13–O(l) 2.37"], "structure_Å": "Rh1 0.00 0.00 1.89; C2 1.57 -3.46 2.04; H3 1.97 -4.38 2.47; H4 0.50 -3.28 2.20; C5 2.45 -2.38 1.81; H6 3.53 -2.54 1.96; C7 2.07 -0.97 1.66; H8 2.84 -0.44 0.53; C9 2.05 0.04 2.64; H10 2.40 1.05 2.41; H11 2.14 -0.27 3.69; C12 -1.60 1.22 2.85; H13 -1.73 2.28 2.67; C14 -2.23 0.16 2.11; H15 -2.97 0.29 1.31; C16 -1.80 -1.09 2.67; H17 -2.10 -2.08 2.34; C18 -0.90 -0.80 3.74; H19 -0.40 -1.54 4.36; C20 -0.78 0.63 3.85; H21 -0.17 1.17 4.57; Rh(s) -1.11 0.12 -0.84; Rh(s) 0.71 1.87 -0.02; Rh(s) 1.31 -0.78 -0.21; Rh(s) 1.91 -3.37 -0.09; O(l) 3.78 2.30 1.44; O(l) -1.70 -3.96 1.42; O(l) -3.25 3.62 1.44"}}, "notes": ["Rh(CH2CHCHCH2)(Cp)* is bound differently on the clean face (Rh to 5 Rh; C to 2 Rh; C to 1 Rh (×4)), so the two faces' values are of unlike states."], "run_times": ["a search for a fragment's layers with the learned potential PET-MAD (192 atoms): 8,826 s on 16 vCPUs (AMD EPYC).", "anneals by molecular dynamics, and relaxations with a learned potential, and not DFT (146 atoms): 90 s on one shared H100.", "relaxations with a learned potential, and not DFT (146 atoms): 2 s on one shared H100.", "rev-vdW-DF2 relaxation of a slab in our DFT code, 4 runs (146 atoms): 480 to 1,630 s each on 16 vCPUs (AMD EPYC, Intel Xeon).", "rev-vdW-DF2 single point on a slab in our DFT code, with a search for lower electronic states, 4 runs (146 to 167 atoms): 110 to 631 s each on 16 vCPUs (AMD EPYC).", "a search for a fragment's poses with the learned potential PET-MAD (141 atoms): 1,648 s on 16 vCPUs (AMD EPYC).", "a search for a step's saddles with the learned potential PET-MAD, 2 runs (141 to 167 atoms): 1,635 to 2,711 s each on 16 vCPUs (AMD EPYC, Intel Xeon).", "a search for a fragment's poses among spectators with the learned potential PET-MAD (167 atoms): 2,190 s on 16 vCPUs (AMD EPYC).", "rev-vdW-DF2 search for a saddle and its ends in our DFT code, with the learned potential PET-MAD choosing the steps (167 atoms): 5,120 s on 16 vCPUs (Intel Xeon).", "r²SCAN+rVV10 single point on a slab in our DFT code, with a search for lower electronic states, 2 runs (146 to 167 atoms): 307 to 381 s each on 16 vCPUs (AMD EPYC).", "optB88-vdW single point on a slab in our DFT code, with a search for lower electronic states, 2 runs (146 to 167 atoms): 131 to 178 s each on 16 vCPUs (AMD EPYC, Intel Xeon).", "RPBE single point on a slab in our DFT code, with a search for lower electronic states, 2 runs (146 to 167 atoms): 243 to 270 s each on 16 vCPUs (Intel Xeon).", "rev-vdW-DF2 force constants of an adsorbate by finite differences in our DFT code, 4 runs (167 atoms): 1,489 to 3,019 s each on 16 vCPUs (AMD EPYC, Intel Xeon)."]}